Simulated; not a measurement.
{"formula": "PbO2", "space_group": "I4/m", "property": "elastic stiffness", "method": {"name": "r²SCAN, from the stresses under strains of about 1% with the atoms relaxed, at 0 K", "program": "dft", "known_error": "In our tests of r²SCAN on semiconductors and insulators without moments, the bulk modulus was typically 6% from the measured one (167 crystals), and the shear modulus 4%, mostly too high (57)."}, "notes": ["The constants are the independent ones, in Voigt's notation, with x along a and y in the plane of a and b.", "The first three moduli are a polycrystal's, as Hill's means of Reuss's and Voigt's bounds, and they give the sound speeds and the Debye temperature. The hydrostatic bulk modulus is a single crystal's, in the limit of zero pressure. The minimum conductivity is Cahill's estimate of what vibrations alone would carry in the same solid fully disordered, at high temperature, and isn't the crystal's.", "An elastically stable crystal can still have unstable vibrations.", "The values leave out spin–orbit coupling."], "caution": "The crystal's structure or ground state is in some doubt; see the notes after the results.", "values": {"bulk_modulus_GPa": 74.1, "shear_modulus_GPa": 16.0, "young_modulus_GPa": 44.7, "poisson_ratio": 0.4, "elastically_stable": true, "elastic_constants_GPa": {"C11": 70.9, "C12": 67.0, "C13": 60.5, "C33": 200, "C44": 31.9, "C66": 15.4, "C16": -2.7}, "density_g_per_cm3": 7.49, "hydrostatic_bulk_modulus_GPa": 68.4, "bulk_modulus_bounds_GPa": [68.4, 79.7], "shear_modulus_bounds_GPa": [5.9, 26.1], "universal_anisotropy_index": 17, "bulk_over_shear_modulus": 4.64, "young_moduli_along_x_y_z_GPa": [5.7, 5.7, 147], "linear_compressibilities_along_x_y_z_per_TPa": [6.88, 6.88, 0.84], "longitudinal_sound_speed_km_per_s": 3.57, "transverse_sound_speed_km_per_s": 1.46, "mean_sound_speed_km_per_s": 1.65, "debye_temperature_K": 189, "minimum_lattice_thermal_conductivity_W_per_m_K": 0.53}, "measured": ["Measured on PbO2 (III): bulk modulus 223 GPa.", "Measured on PbO2 (P42/mnm): bulk modulus 170 GPa.", "Measured on PbO2 (plattnerite, P42/mnm): density 9.375 g/cm³ (given as specific gravity).", "Measured on PbO2 (plattnerite (tetragonal), P42/mnm): density 9.4 g/cm³.", "Measured on PbO2 (plattnerite, P42/mnm): density 9.64 g/cm³."], "structure": {"cell": {"a": 11.205, "c": 3.379}, "sites": [["Pb", "8h", 0.1509, 0.3351, 0], ["O", "8h", 0.0413, 0.6596, 0], ["O", "8h", 0.2893, 0.6559, 0]], "relaxed_in": "r²SCAN", "starting_structure": "a calculated one from the Alexandria database"}, "ground_state": {"method": "r²SCAN", "program": "dft", "energy_above_hull_meV_per_atom": 76, "magnetic_order": "none"}, "notes_on_the_results": {"notes": ["The crystal is so anisotropic that its polycrystal's shear modulus, and what follows from that, is only a rough guide. The stiffness against a strain in the proportions ε₁ = 1, ε₂ = −1, ε₆ = 0.4 is so near zero that a small error could make the crystal unstable.", "The remaining notes are on the crystal's structure and ground state.", "The crystal lies 76 meV per atom above another structure of this formula, a measured one (COD 9014175) in space group P4_2/mnm.", "At its size, the gap in r²SCAN is typically 20 to 40% too narrow, by our tests, and can be under half the real one."]}, "run_times": {"this_property": ["r²SCAN relaxation in a fixed cell for the elastic constants, 5 runs (12 atoms, 324 k-points): from 12 s (4 steps) to 42 s (5 steps) on 16 vCPUs, summing to 2.3 min.", "r²SCAN single point for the elastic constants (12 atoms, 324 k-points): 14 s on 4 vCPUs (AMD EPYC).", "Together these used 38 vCPU-minutes."]}}